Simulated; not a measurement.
{"series": "Hf0.25Zr0.75O2 with n Ce on cation sites, in a cell of 32 formula units, stress-free", "what_changes": "the number n", "about": "These values are gathered from the members' own records, and the series may have further members that aren't given here. A pair of members is compared in the methods that have both. The methods disagree on it if two put it in opposite orders, each by more than any stated margin, and it's otherwise too close to tell if one is within that margin. Signs are counted likewise. A percentage is null where the mean size is within the margin. Agreement between methods doesn't show that they're right.", "quantities": [{"quantity": "the monoclinic (P2₁/c) phase's energy over the polar phase's, in meV per formula unit", "methods_and_checks": ["DFT, from structures that the learned potential PET-MAD proposed. Each semilocal functional has its own relaxations, and any other method is a single point on those of r²SCAN+rVV10. The nearest checks against measurements follow, for r²SCAN+rVV10. The tetragonal phase's energy over the monoclinic's at 0 K, against the heats of that change in hot HfO2 and ZrO2: 28% too high on 2 values (mark 30%); the change is 98% off. This missed our marks. Whether the dopants with which one lab found a high remanent polarisation (Y, La, Sr, Ba, Nd, Sm and Er) favour polar over monoclinic HfO2, at 6.25%, more than those with a low one (Al, Ga, In, Mg, Co and Ni): 42 of 42 pairs go the right way. This met our marks. The order within either group wasn't tested. Which way HfO2's phases move with more Y, Sr, Ba, Mg or Ce, against experiment: 5 of 6 go the right way. This met our marks. The wrong one is Mg's."], "members": [{"member": "n = 0 (Zr24Hf8O64)", "r²SCAN+rVV10": -36.4, "r²SCAN": -52.9, "PBEsol": -54.5, "LDA": -41.7, "HSE06": -63.9}, {"member": "n = 1 (Zr24Hf7CeO64)", "r²SCAN+rVV10": -29.8, "r²SCAN": -46.3, "PBEsol": -48.1, "LDA": -34.9, "HSE06": -57.4}, {"member": "n = 2 (Zr23Hf7Ce2O64)", "r²SCAN+rVV10": -22.3, "r²SCAN": -39.1, "PBEsol": -41.1, "LDA": -27.2, "HSE06": -51.3}], "agreement": {"margin": 2.0, "all methods": {"on_each_member's_sign": {"agree": 3, "disagree": 0}, "on_each_pair's_order": {"agree": 3, "disagree": 0}}, "r²SCAN against r²SCAN+rVV10": {"on_each_member's_sign": {"agree": 3, "disagree": 0}, "on_each_pair's_order": {"agree": 3, "disagree": 0}, "mean_difference": -16.6, "mean_absolute_difference_as_percent_of_the_mean_size": 56.3, "mean_absolute_difference_in_changes_between_members_as_percent_of_their_mean_size": 2.1}, "PBEsol against r²SCAN+rVV10": {"on_each_member's_sign": {"agree": 3, "disagree": 0}, "on_each_pair's_order": {"agree": 3, "disagree": 0}, "mean_difference": -18.4, "mean_absolute_difference_as_percent_of_the_mean_size": 62.4, "mean_absolute_difference_in_changes_between_members_as_percent_of_their_mean_size": 5.0}, "LDA against r²SCAN+rVV10": {"on_each_member's_sign": {"agree": 3, "disagree": 0}, "on_each_pair's_order": {"agree": 3, "disagree": 0}, "mean_difference": -5.1, "mean_absolute_difference_as_percent_of_the_mean_size": 17.3, "mean_absolute_difference_in_changes_between_members_as_percent_of_their_mean_size": 2.8}, "HSE06 against r²SCAN+rVV10": {"on_each_member's_sign": {"agree": 3, "disagree": 0}, "on_each_pair's_order": {"agree": 3, "disagree": 0}, "mean_difference": -28.0, "mean_absolute_difference_as_percent_of_the_mean_size": 95.0, "mean_absolute_difference_in_changes_between_members_as_percent_of_their_mean_size": 10.6}}}, {"quantity": "the tetragonal (P4₂/nmc) phase's energy over the polar phase's, in meV per formula unit", "methods_and_checks": ["DFT, from structures that the learned potential PET-MAD proposed. Each semilocal functional has its own relaxations, and any other method is a single point on those of r²SCAN+rVV10. The nearest checks against measurements follow, for r²SCAN+rVV10. The tetragonal phase's energy over the monoclinic's at 0 K, against the heats of that change in hot HfO2 and ZrO2: 28% too high on 2 values (mark 30%); the change is 98% off. This missed our marks. Whether the dopants with which one lab found a high remanent polarisation (Y, La, Sr, Ba, Nd, Sm and Er) favour polar over monoclinic HfO2, at 6.25%, more than those with a low one (Al, Ga, In, Mg, Co and Ni): 42 of 42 pairs go the right way. This met our marks. The order within either group wasn't tested. Which way HfO2's phases move with more Y, Sr, Ba, Mg or Ce, against experiment: 5 of 6 go the right way. This met our marks. The wrong one is Mg's."], "members": [{"member": "n = 0 (Zr24Hf8O64)", "r²SCAN+rVV10": 40.3, "r²SCAN": 43.3, "PBEsol": 38.2, "LDA": 24.6, "HSE06": 42.8}, {"member": "n = 1 (Zr24Hf7CeO64)", "r²SCAN+rVV10": 32.6, "r²SCAN": 36.3, "PBEsol": 30.1, "LDA": 15.2, "HSE06": 36.2}, {"member": "n = 2 (Zr23Hf7Ce2O64)", "r²SCAN+rVV10": 27.8, "r²SCAN": 32.0, "PBEsol": 24.6, "LDA": 8.5, "HSE06": 31.9}], "agreement": {"margin": 2.0, "all methods": {"on_each_member's_sign": {"agree": 3, "disagree": 0}, "on_each_pair's_order": {"agree": 3, "disagree": 0}}, "r²SCAN against r²SCAN+rVV10": {"on_each_member's_sign": {"agree": 3, "disagree": 0}, "on_each_pair's_order": {"agree": 3, "disagree": 0}, "mean_difference": 3.63, "mean_absolute_difference_as_percent_of_the_mean_size": 10.8, "mean_absolute_difference_in_changes_between_members_as_percent_of_their_mean_size": 9.6}, "PBEsol against r²SCAN+rVV10": {"on_each_member's_sign": {"agree": 3, "disagree": 0}, "on_each_pair's_order": {"agree": 3, "disagree": 0}, "mean_difference": -2.6, "mean_absolute_difference_as_percent_of_the_mean_size": 7.7, "mean_absolute_difference_in_changes_between_members_as_percent_of_their_mean_size": 8.8}, "LDA against r²SCAN+rVV10": {"on_each_member's_sign": {"agree": 3, "disagree": 0}, "on_each_pair's_order": {"agree": 3, "disagree": 0}, "mean_difference": -17.5, "mean_absolute_difference_as_percent_of_the_mean_size": 52.0, "mean_absolute_difference_in_changes_between_members_as_percent_of_their_mean_size": 28.8}, "HSE06 against r²SCAN+rVV10": {"on_each_member's_sign": {"agree": 3, "disagree": 0}, "on_each_pair's_order": {"agree": 3, "disagree": 0}, "mean_difference": 3.4, "mean_absolute_difference_as_percent_of_the_mean_size": 10.1, "mean_absolute_difference_in_changes_between_members_as_percent_of_their_mean_size": 12.8}}}, {"quantity": "the polar phase's gap, in eV", "methods_and_checks": ["DFT, from structures that the learned potential PET-MAD proposed. Each semilocal functional has its own relaxations, and any other method is a single point on those of r²SCAN+rVV10. The gap counts a defect's level. The nearest checks against measurements follow. The HSE06 gap, against a film of Hf0.5Zr0.5O2: 6% too high on 1 value (mark 10%). This met our marks."], "members": [{"member": "n = 0 (Zr24Hf8O64)", "r²SCAN+rVV10": 4.49, "r²SCAN": 4.48, "PBEsol": 3.95, "LDA": 3.97, "HSE06": 5.62}, {"member": "n = 1 (Zr24Hf7CeO64)", "r²SCAN+rVV10": 2.41, "r²SCAN": 2.37, "PBEsol": 2.13, "LDA": 2.19, "HSE06": 4.04}, {"member": "n = 2 (Zr23Hf7Ce2O64)", "r²SCAN+rVV10": 2.38, "r²SCAN": 2.33, "PBEsol": 2.1, "LDA": 2.16, "HSE06": 4.0}], "agreement": {"margin": 0.03, "all methods": {"on_each_member's_sign": {"agree": 3, "disagree": 0}, "on_each_pair's_order": {"agree": 2, "disagree": 0, "too_close_to_tell": 1}}, "r²SCAN against r²SCAN+rVV10": {"on_each_member's_sign": {"agree": 3, "disagree": 0}, "on_each_pair's_order": {"agree": 2, "disagree": 0, "too_close_to_tell": 1}, "mean_difference": -0.0333, "mean_absolute_difference_as_percent_of_the_mean_size": 1.1, "mean_absolute_difference_in_changes_between_members_as_percent_of_their_mean_size": 1.9}, "PBEsol against r²SCAN+rVV10": {"on_each_member's_sign": {"agree": 3, "disagree": 0}, "on_each_pair's_order": {"agree": 2, "disagree": 0, "too_close_to_tell": 1}, "mean_difference": -0.367, "mean_absolute_difference_as_percent_of_the_mean_size": 11.9, "mean_absolute_difference_in_changes_between_members_as_percent_of_their_mean_size": 12.3}, "LDA against r²SCAN+rVV10": {"on_each_member's_sign": {"agree": 3, "disagree": 0}, "on_each_pair's_order": {"agree": 2, "disagree": 0, "too_close_to_tell": 1}, "mean_difference": -0.32, "mean_absolute_difference_as_percent_of_the_mean_size": 10.3, "mean_absolute_difference_in_changes_between_members_as_percent_of_their_mean_size": 14.2}, "HSE06 against r²SCAN+rVV10": {"on_each_member's_sign": {"agree": 3, "disagree": 0}, "on_each_pair's_order": {"agree": 2, "disagree": 0, "too_close_to_tell": 1}, "mean_difference": 1.46, "mean_absolute_difference_as_percent_of_the_mean_size": 47.2, "mean_absolute_difference_in_changes_between_members_as_percent_of_their_mean_size": 23.7}}}, {"quantity": "the barrier to uniform reversal by the tetragonal structure, in meV per formula unit", "methods_and_checks": ["DFT, from structures that the learned potential PET-MAD proposed. Each semilocal functional has its own relaxations, and any other method is a single point on those of r²SCAN+rVV10. A barrier is its top over the starting state, so it leaves out the larger climb from any lower structure on the way. Barriers have no measured values. The nearest checks against measurements follow, for r²SCAN+rVV10. The steepest slope of a uniform reversal's energy against its polarisation, on the route where it's least, against the coercive fields along c of (111) HfO2 films with Ce, Y or Zr: 7.7 times as large on 5 values (mark 50%). This missed our marks. Films switch by nuclei and moving walls."], "members": [{"member": "n = 0 (Zr24Hf8O64)", "r²SCAN+rVV10": 51.6, "r²SCAN": 50.5, "PBEsol": 49.9, "LDA": 47.3, "HSE06": 49.8}, {"member": "n = 1 (Zr24Hf7CeO64)", "r²SCAN+rVV10": 44.9, "r²SCAN": 44.0, "PBEsol": 42.7, "LDA": 39.6, "HSE06": 43.4}, {"member": "n = 2 (Zr23Hf7Ce2O64)", "r²SCAN+rVV10": 40.6, "r²SCAN": 40.1, "PBEsol": 38.0, "LDA": 34.4, "HSE06": 39.5}], "agreement": {"margin": 2.0, "all methods": {"on_each_member's_sign": {"agree": 3, "disagree": 0}, "on_each_pair's_order": {"agree": 3, "disagree": 0}}, "r²SCAN against r²SCAN+rVV10": {"on_each_member's_sign": {"agree": 3, "disagree": 0}, "on_each_pair's_order": {"agree": 3, "disagree": 0}, "mean_difference": -0.833, "mean_absolute_difference_as_percent_of_the_mean_size": 1.8, "mean_absolute_difference_in_changes_between_members_as_percent_of_their_mean_size": 5.5}, "PBEsol against r²SCAN+rVV10": {"on_each_member's_sign": {"agree": 3, "disagree": 0}, "on_each_pair's_order": {"agree": 3, "disagree": 0}, "mean_difference": -2.17, "mean_absolute_difference_as_percent_of_the_mean_size": 4.7, "mean_absolute_difference_in_changes_between_members_as_percent_of_their_mean_size": 8.2}, "LDA against r²SCAN+rVV10": {"on_each_member's_sign": {"agree": 3, "disagree": 0}, "on_each_pair's_order": {"agree": 3, "disagree": 0}, "mean_difference": -5.27, "mean_absolute_difference_as_percent_of_the_mean_size": 11.5, "mean_absolute_difference_in_changes_between_members_as_percent_of_their_mean_size": 17.3}, "HSE06 against r²SCAN+rVV10": {"on_each_member's_sign": {"agree": 3, "disagree": 0}, "on_each_pair's_order": {"agree": 3, "disagree": 0}, "mean_difference": -1.47, "mean_absolute_difference_as_percent_of_the_mean_size": 3.2, "mean_absolute_difference_in_changes_between_members_as_percent_of_their_mean_size": 6.4}}}, {"quantity": "the barrier to uniform reversal across the cation planes, in meV per formula unit", "methods_and_checks": ["DFT, from structures that the learned potential PET-MAD proposed. Each semilocal functional has its own relaxations, and any other method is a single point on those of r²SCAN+rVV10. A barrier is its top over the starting state, so it leaves out the larger climb from any lower structure on the way. Barriers have no measured values. The nearest checks against measurements follow, for r²SCAN+rVV10. The steepest slope of a uniform reversal's energy against its polarisation, on the route where it's least, against the coercive fields along c of (111) HfO2 films with Ce, Y or Zr: 7.7 times as large on 5 values (mark 50%). This missed our marks. Films switch by nuclei and moving walls."], "members": [{"member": "n = 0 (Zr24Hf8O64)", "r²SCAN+rVV10": 138.6, "r²SCAN": 152.0, "PBEsol": 143.6, "LDA": 139.5, "HSE06": 172.6}, {"member": "n = 1 (Zr24Hf7CeO64)", "r²SCAN+rVV10": 136.1, "r²SCAN": 149.3, "PBEsol": 141.3, "LDA": 137.6, "HSE06": 170.1}, {"member": "n = 2 (Zr23Hf7Ce2O64)", "r²SCAN+rVV10": 136.6, "r²SCAN": 149.5, "PBEsol": 141.3, "LDA": 138.1, "HSE06": 169.7}], "agreement": {"margin": 2.0, "all methods": {"on_each_member's_sign": {"agree": 3, "disagree": 0}, "on_each_pair's_order": {"agree": 0, "disagree": 0, "too_close_to_tell": 3}}, "r²SCAN against r²SCAN+rVV10": {"on_each_member's_sign": {"agree": 3, "disagree": 0}, "on_each_pair's_order": {"agree": 1, "disagree": 0, "too_close_to_tell": 2}, "mean_difference": 13.2, "mean_absolute_difference_as_percent_of_the_mean_size": 9.6, "mean_absolute_difference_in_changes_between_members_as_percent_of_their_mean_size": null}, "PBEsol against r²SCAN+rVV10": {"on_each_member's_sign": {"agree": 3, "disagree": 0}, "on_each_pair's_order": {"agree": 1, "disagree": 0, "too_close_to_tell": 2}, "mean_difference": 4.97, "mean_absolute_difference_as_percent_of_the_mean_size": 3.6, "mean_absolute_difference_in_changes_between_members_as_percent_of_their_mean_size": null}, "LDA against r²SCAN+rVV10": {"on_each_member's_sign": {"agree": 3, "disagree": 0}, "on_each_pair's_order": {"agree": 0, "disagree": 0, "too_close_to_tell": 3}, "mean_difference": 1.3, "mean_absolute_difference_as_percent_of_the_mean_size": 0.9, "mean_absolute_difference_in_changes_between_members_as_percent_of_their_mean_size": null}, "HSE06 against r²SCAN+rVV10": {"on_each_member's_sign": {"agree": 3, "disagree": 0}, "on_each_pair's_order": {"agree": 1, "disagree": 0, "too_close_to_tell": 2}, "mean_difference": 33.7, "mean_absolute_difference_as_percent_of_the_mean_size": 24.6, "mean_absolute_difference_in_changes_between_members_as_percent_of_their_mean_size": null}}}, {"quantity": "the barrier on the lowest free path found, in meV per formula unit", "methods_and_checks": ["DFT, from structures that the learned potential PET-MAD proposed. Each semilocal functional has its own relaxations, and any other method is a single point on those of r²SCAN+rVV10. A barrier is its top over the starting state, so it leaves out the larger climb from any lower structure on the way. On a free path the rows of atoms needn't reverse in step, so its barrier depends on the cell's size. The main method is r²SCAN+rVV10. The other methods have only the saddle that is highest in the main one. Barriers have no measured values. The nearest checks against measurements follow, for r²SCAN+rVV10. The steepest slope of a uniform reversal's energy against its polarisation, on the route where it's least, against the coercive fields along c of (111) HfO2 films with Ce, Y or Zr: 7.7 times as large on 5 values (mark 50%). This missed our marks. Films switch by nuclei and moving walls."], "members": [{"member": "n = 0 (Zr24Hf8O64)", "note": "Its rows are in step at its top.", "r²SCAN+rVV10": 51.1, "r²SCAN": 50.1, "PBEsol": 49.3, "LDA": 45.7, "HSE06": 49.4}, {"member": "n = 1 (Zr24Hf7CeO64)", "note": "Its rows are in step at its top.", "r²SCAN+rVV10": 43.3, "r²SCAN": 42.9, "PBEsol": 41.0, "LDA": 35.9, "HSE06": 42.4}, {"member": "n = 2 (Zr23Hf7Ce2O64)", "note": "Its rows are in step at its top.", "r²SCAN+rVV10": 38.9, "r²SCAN": 38.6, "PBEsol": 36.3, "LDA": 31.9, "HSE06": 38.3}], "agreement": {"margin": 2.0, "all methods": {"on_each_member's_sign": {"agree": 3, "disagree": 0}, "on_each_pair's_order": {"agree": 3, "disagree": 0}}, "r²SCAN against r²SCAN+rVV10": {"on_each_member's_sign": {"agree": 3, "disagree": 0}, "on_each_pair's_order": {"agree": 3, "disagree": 0}, "mean_difference": -0.567, "mean_absolute_difference_as_percent_of_the_mean_size": 1.3, "mean_absolute_difference_in_changes_between_members_as_percent_of_their_mean_size": 5.7}, "PBEsol against r²SCAN+rVV10": {"on_each_member's_sign": {"agree": 3, "disagree": 0}, "on_each_pair's_order": {"agree": 3, "disagree": 0}, "mean_difference": -2.23, "mean_absolute_difference_as_percent_of_the_mean_size": 5.0, "mean_absolute_difference_in_changes_between_members_as_percent_of_their_mean_size": 6.6}, "LDA against r²SCAN+rVV10": {"on_each_member's_sign": {"agree": 3, "disagree": 0}, "on_each_pair's_order": {"agree": 3, "disagree": 0}, "mean_difference": -6.6, "mean_absolute_difference_as_percent_of_the_mean_size": 14.9, "mean_absolute_difference_in_changes_between_members_as_percent_of_their_mean_size": 16.4}, "HSE06 against r²SCAN+rVV10": {"on_each_member's_sign": {"agree": 3, "disagree": 0}, "on_each_pair's_order": {"agree": 3, "disagree": 0}, "mean_difference": -1.07, "mean_absolute_difference_as_percent_of_the_mean_size": 2.4, "mean_absolute_difference_in_changes_between_members_as_percent_of_their_mean_size": 9.0}}}, {"quantity": "the polarisation that reverses by the tetragonal structure, in μC/cm²", "methods_and_checks": ["DFT, from structures that the learned potential PET-MAD proposed. Each semilocal functional has its own relaxations, and any other method is a single point on those of r²SCAN+rVV10. The nearest checks against measurements follow, for r²SCAN+rVV10. The polarisation by the tetragonal route, against spontaneous ones inferred from Y-doped HfO2 films: 12% off on 3 values (mark 20%). This met our marks. That polarisation, against √3 times the remanent one of (111) HfO2 films with Ce, Y or Zr: 2.1 times as large on 5 values (mark 20%); the changes are 46% off; 2 of 2 go the right way. This missed our marks. A remanent value counts only the part of a film that is polar and switches."], "members": [{"member": "n = 0 (Zr24Hf8O64)", "r²SCAN+rVV10": 53.7, "r²SCAN": 51.8, "PBEsol": 54.4, "LDA": 56.5}, {"member": "n = 1 (Zr24Hf7CeO64)", "r²SCAN+rVV10": 52.6, "r²SCAN": 50.6, "PBEsol": 53.2, "LDA": 55.2}, {"member": "n = 2 (Zr23Hf7Ce2O64)", "r²SCAN+rVV10": 51.3, "r²SCAN": 49.3, "PBEsol": 51.8, "LDA": 53.6}], "agreement": {"margin": 0.3, "all methods": {"on_each_member's_sign": {"agree": 3, "disagree": 0}, "on_each_pair's_order": {"agree": 3, "disagree": 0}}, "r²SCAN against r²SCAN+rVV10": {"on_each_member's_sign": {"agree": 3, "disagree": 0}, "on_each_pair's_order": {"agree": 3, "disagree": 0}, "mean_difference": -1.97, "mean_absolute_difference_as_percent_of_the_mean_size": 3.7, "mean_absolute_difference_in_changes_between_members_as_percent_of_their_mean_size": 4.2}, "PBEsol against r²SCAN+rVV10": {"on_each_member's_sign": {"agree": 3, "disagree": 0}, "on_each_pair's_order": {"agree": 3, "disagree": 0}, "mean_difference": 0.6, "mean_absolute_difference_as_percent_of_the_mean_size": 1.1, "mean_absolute_difference_in_changes_between_members_as_percent_of_their_mean_size": 8.3}, "LDA against r²SCAN+rVV10": {"on_each_member's_sign": {"agree": 3, "disagree": 0}, "on_each_pair's_order": {"agree": 3, "disagree": 0}, "mean_difference": 2.57, "mean_absolute_difference_as_percent_of_the_mean_size": 4.9, "mean_absolute_difference_in_changes_between_members_as_percent_of_their_mean_size": 20.8}}}, {"quantity": "the polarisation that reverses across the cation planes, in μC/cm²", "methods_and_checks": ["DFT, from structures that the learned potential PET-MAD proposed. Each semilocal functional has its own relaxations, and any other method is a single point on those of r²SCAN+rVV10. The nearest checks against measurements follow, for r²SCAN+rVV10. The polarisation by the tetragonal route, against spontaneous ones inferred from Y-doped HfO2 films: 12% off on 3 values (mark 20%). This met our marks. That polarisation, against √3 times the remanent one of (111) HfO2 films with Ce, Y or Zr: 2.1 times as large on 5 values (mark 20%); the changes are 46% off; 2 of 2 go the right way. This missed our marks. A remanent value counts only the part of a film that is polar and switches."], "members": [{"member": "n = 0 (Zr24Hf8O64)", "r²SCAN+rVV10": 66.9, "r²SCAN": 68.2, "PBEsol": 66.6, "LDA": 66.4}, {"member": "n = 1 (Zr24Hf7CeO64)", "r²SCAN+rVV10": 67.3, "r²SCAN": 68.8, "PBEsol": 67.3, "LDA": 67.2}, {"member": "n = 2 (Zr23Hf7Ce2O64)", "r²SCAN+rVV10": 68.2, "r²SCAN": 69.6, "PBEsol": 68.3, "LDA": 68.3}], "agreement": {"margin": 0.3, "all methods": {"on_each_member's_sign": {"agree": 3, "disagree": 0}, "on_each_pair's_order": {"agree": 3, "disagree": 0}}, "r²SCAN against r²SCAN+rVV10": {"on_each_member's_sign": {"agree": 3, "disagree": 0}, "on_each_pair's_order": {"agree": 3, "disagree": 0}, "mean_difference": 1.4, "mean_absolute_difference_as_percent_of_the_mean_size": 2.1, "mean_absolute_difference_in_changes_between_members_as_percent_of_their_mean_size": 15.4}, "PBEsol against r²SCAN+rVV10": {"on_each_member's_sign": {"agree": 3, "disagree": 0}, "on_each_pair's_order": {"agree": 3, "disagree": 0}, "mean_difference": -0.0667, "mean_absolute_difference_as_percent_of_the_mean_size": 0.2, "mean_absolute_difference_in_changes_between_members_as_percent_of_their_mean_size": 30.8}, "LDA against r²SCAN+rVV10": {"on_each_member's_sign": {"agree": 3, "disagree": 0}, "on_each_pair's_order": {"agree": 3, "disagree": 0}, "mean_difference": -0.167, "mean_absolute_difference_as_percent_of_the_mean_size": 0.3, "mean_absolute_difference_in_changes_between_members_as_percent_of_their_mean_size": 46.2}}}]}